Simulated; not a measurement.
{"formula": "Nb6PtGa", "space_group": "I4/mmm", "property": "Bader charges", "method": {"name": "r²SCAN, with Bader's analysis of the density", "program": "our DFT code", "known_error": "In our tests on over 100 crystals, our DFT code's and VASP's mean charges of an element differed by 0.01 e in the median, and by about 0.3 e at most, in perchlorates, where our DFT code's match a calculation with all the electrons."}, "notes": ["Sites are numbered by element in the order of the structure's list, and are given only where an element's atoms differ by 0.05 e or more.", "A Bader charge is not an oxidation state: in a salt it's usually smaller, and in an alloy it also counts how the atoms share the space.", "Our own script averages the atoms' charges, and gives any maximum of the density on a bond between two like atoms of a non-metal or metalloid to those atoms.", "Electrons between the atoms, as in an electride, count as an atom's unless the density has a maximum there.", "The values leave out spin–orbit coupling."], "values": {"mean_charges_e": {"Nb": 0.4, "Pt": -1.74, "Ga": -0.65}, "charges_of_unlike_sites_e": {"Nb1": 0.13, "Nb2": 0.53}, "mean_basin_volumes_Å3": {"Nb": 16.4, "Pt": 22.6, "Ga": 16.9}}, "structure": {"cell": {"a": 4.785, "c": 12.062}, "sites": [["Nb", "4e", 0, 0, 0.2554], ["Nb", "8g", 0, 0.5, 0.1244], ["Pt", "2a", 0, 0, 0], ["Ga", "2b", 0, 0, 0.5]], "relaxed_in": "r²SCAN", "starting_structure": "a calculated one from the Alexandria database"}, "ground_state": {"method": "r²SCAN", "program": "our DFT code", "energy_above_hull_meV_per_atom": 118, "magnetic_order": "none"}, "run_times": {"this_property": ["Our DFT code, r²SCAN single point with Bader charges (8 atoms, 800 k-points): 34 s on 4 vCPUs (Intel Xeon)."]}}